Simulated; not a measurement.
{"material": "amorphous Hf₅₄Zr₄₆ oxide", "family": "optical oxide films and glasses", "design": {"base": "Zr", "second": "Hf", "second_percent": 54, "third": null, "third_percent": 0, "fourth": null, "fourth_percent": 0}, "nominal_atomic_percent": {"Hf": 18.0, "O": 66.67, "Zr": 15.33}, "method": "One cell of this glass, which learned potentials quenched from the melt and DFT then relaxed. One cell's values scatter about the glass's. Springs kept the hot anions from pairing. So fast a quench leaves more disorder than a real glass has, and the composition may really crystallise or unmix. VASP then calculated the cells in r²SCAN+rVV10 at one k-point, without spin. A cell counts as relaxed if no force is over 0.15 eV/Å. A learned potential proposes how the ions follow a strain or a field, and directions in which it slides are pinned. That can leave one cell's modulus a fifth too high. The moduli are Voigt's averages, an upper bound. Neighbours are counted within 1.32 times the cation's usual distance to its three nearest anions, and their means are over the cations. The mean bond length averages each kind of bond's median. The formation energy is from the elements' crystals and molecules, whose runs had their own cutoff and k-meshes, with no correction. The electrons' responses are plain r²SCAN's. The spectrum is of independent electrons on a finer mesh, with the empty bands raised by HSE06's shift. Tauc's line is fitted where α is 30,000 to 200,000 per cm, and no gap is given where it ends well below the cells' lowest transitions. The index is at 633 nm, from ε∞ in a finite field, with that spectrum's dispersion.", "check_against_measurements": {"summary": "Against measurements on dense films and bulk glasses of oxides and oxynitrides, this method's mean error, and its root-mean-square error in a change, were: density 1% low and 5% (45 cases); Young's modulus 18% low and 21% (29 cases); index 1% high and 3% (34 cases); dielectric constant κ 3% low and 37% (76 cases); Tauc gap 13% low and 23% (31 cases, and 1 with no value). Over amorphous materials of all sorts, they were 1% high and 2% for 50 bond lengths, and 1% high and 13% for 53 coordination numbers. No formation energy or thermal conductivity was compared.", "properties": {"density": {"bar": "met", "least_change_taken_as_resolved": "12%"}, "Young's modulus": {"bar": "missed, with an error in a change of 21% (23% among films), against a bar of 11% and 64% for predicting no change", "least_change_taken_as_resolved": "26%"}, "refractive index": {"bar": "missed, with an error in a change of 4.1% among films, against a bar of 3.5% and 19% for predicting no change", "least_change_taken_as_resolved": "7%"}, "dielectric constant κ": {"bar": "missed, with an error in a change of 37% (45% among films), against a bar of 15% and 90% for predicting no change", "least_change_taken_as_resolved": "57%"}, "Tauc gap": {"bar": "missed, with an error in a change of 23%, against a bar of 9% and 39% for predicting no change", "least_change_taken_as_resolved": "26%"}, "mean bond length": {"bar": "missed, with an error in a change of 2.7% among films, against a bar of 2% and 22% for predicting no change", "least_change_taken_as_resolved": "4%"}, "mean coordination number": {"bar": "missed, with an error in a change of 13% (15% among films), against a bar of 10% and 69% for predicting no change", "least_change_taken_as_resolved": "17%"}}}, "known_limit": "In the comparison with measurements, five of nine films with much La or Zr had a calculated κ of 1.6 to 1.8 times the measured one, though two of LaLuO₃ had a third too little. So a rise in κ that comes from adding either may not be real.", "atoms_in_the_cell": {"Hf": 18, "O": 66, "Zr": 15}, "density_g_per_cm3": 7.279, "youngs_modulus_gpa": 129.776, "mean_coordination": 6.333, "mean_bond_length_angstrom": 2.103, "formation_energy_ev_per_atom": -3.69, "static_dielectric_constant": 17.887, "refractive_index": 2.087, "tauc_gap_ev": 5.231, "bulk_modulus_gpa": 117.429, "shear_modulus_gpa": 49.314, "electronic_dielectric_constant": 4.22, "hse06_gap_between_levels_at_gamma_ev": 4.973, "failures": [], "structure_from_the_learned_potential": {"cubic_cell_side_angstrom": 10.884, "positions_angstrom": {"Hf": [[7.054, 0.409, 3.272], [8.182, 8.009, 2.566], [4.911, 0.156, 0.936], [3.043, 5.982, 3.62], [0.813, 3.759, 3.278], [7.541, 5.032, 1.392], [6.252, 5.88, 4.316], [2.471, 0.552, 8.86], [4.147, 7.351, 6.378], [10.38, 9.208, 7.676], [2.155, 3.033, 0.435], [1.635, 0.253, 1.772], [8.241, 3.137, 4.691], [5.406, 1.432, 6.078], [8.944, 6.274, 6.375], [1.197, 5.729, 6.472], [10.012, 9.77, 10.811], [5.358, 9.566, 8.471]], "O": [[8.948, 6.078, 2.427], [6.299, 9.966, 1.895], [0.912, 9.505, 0.847], [7.749, 7.307, 4.912], [2.804, 3.882, 2.361], [7.022, 2.548, 6.907], [3.556, 8.718, 7.856], [4.38, 10.756, 9.845], [9.114, 2.424, 9.121], [2.329, 8.107, 3.15], [9.911, 8.2, 9.469], [0.257, 4.256, 1.246], [9.564, 2.119, 6.428], [3.652, 0.791, 7.066], [8.964, 10.53, 6.372], [2.003, 4.433, 4.934], [8.857, 1.28, 3.873], [9.533, 10.647, 8.916], [8.582, 8.575, 0.694], [6.477, 0.151, 7.595], [5.773, 8.56, 6.683], [7.658, 4.828, 5.739], [1.563, 0.934, 10.684], [4.632, 7.205, 4.433], [3.78, 7.698, 10.357], [9.901, 3.89, 4.036], [3.378, 9.996, 1.625], [3.9, 1.941, 4.623], [3.471, 1.642, 1.485], [9.533, 0.611, 0.744], [0.577, 3.237, 9.87], [5.453, 4.305, 1.267], [6.392, 2.152, 4.361], [0.323, 9.574, 5.797], [5.984, 1.582, 1.911], [8.237, 9.611, 3.839], [0.617, 7.354, 7.67], [1.769, 3.87, 7.364], [4.508, 3.268, 6.996], [6.681, 6.304, 10.862], [0.975, 1.98, 4.733], [3.715, 6.487, 1.778], [1.286, 9.67, 8.852], [2.308, 7.068, 5.395], [4.624, 4.684, 4.014], [6.695, 8.628, 9.419], [3.194, 2.398, 9.507], [6.128, 10.646, 4.966], [7.859, 5.767, 8.165], [1.146, 1.418, 7.524], [10.284, 4.856, 7.126], [10.305, 8.042, 2.66], [1.231, 7.117, 10.884], [8.325, 3.273, 0.982], [0.606, 10.464, 3.427], [2.992, 4.756, 10.493], [9.174, 5.774, 10.815], [10.588, 6.72, 5.311], [6.565, 6.783, 2.544], [0.749, 2.091, 1.918], [1.048, 5.872, 2.996], [5.282, 4.842, 9.123], [5.436, 5.831, 6.436], [7.164, 4.272, 3.317], [8.681, 8.114, 7.196], [2.913, 6.148, 7.793]], "Zr": [[8.355, 1.071, 7.777], [7.454, 9.197, 5.739], [2.493, 2.374, 5.985], [8.143, 7.184, 9.676], [4.738, 3.033, 2.81], [4.734, 5.836, 0.14], [3.453, 4.146, 8.582], [0.653, 8.245, 4.175], [2.082, 7.746, 9.013], [10.65, 6.224, 1.289], [10.76, 3.06, 7.996], [6.407, 4.472, 7.491], [10.456, 0.5, 4.913], [2.63, 8.119, 1.176], [9.925, 2.512, 0.315]]}}, "structure_relaxed_by_dft": {"cubic_cell_side_angstrom": 10.874, "positions_angstrom": {"Hf": [[7.055, 0.417, 3.277], [8.149, 8.02, 2.57], [4.922, 0.136, 0.932], [3.037, 5.973, 3.611], [0.81, 3.754, 3.268], [7.533, 5.026, 1.386], [6.242, 5.872, 4.313], [2.474, 0.547, 8.849], [4.136, 7.35, 6.364], [10.381, 9.206, 7.668], [2.16, 3.028, 0.426], [1.651, 0.254, 1.764], [8.237, 3.144, 4.691], [5.399, 1.43, 6.071], [8.932, 6.272, 6.364], [1.187, 5.721, 6.455], [10.015, 9.745, 10.802], [5.353, 9.541, 8.466]], "O": [[8.926, 6.089, 2.423], [6.325, 9.938, 1.904], [0.925, 9.488, 0.859], [7.731, 7.307, 4.904], [2.79, 3.88, 2.358], [7.008, 2.538, 6.903], [3.547, 8.708, 7.856], [4.38, 10.753, 9.83], [9.1, 2.423, 9.13], [2.339, 8.101, 3.149], [9.924, 8.183, 9.457], [0.217, 4.252, 1.262], [9.551, 2.135, 6.433], [3.648, 0.794, 7.051], [8.965, 10.534, 6.372], [2.0, 4.436, 4.927], [8.851, 1.299, 3.862], [9.532, 10.635, 8.917], [8.584, 8.538, 0.684], [6.463, 0.144, 7.596], [5.771, 8.547, 6.68], [7.638, 4.824, 5.739], [1.575, 0.91, 10.668], [4.624, 7.197, 4.42], [3.791, 7.704, 10.345], [9.901, 3.911, 4.063], [3.396, 9.984, 1.64], [3.893, 1.92, 4.605], [3.477, 1.635, 1.47], [9.542, 0.593, 0.756], [0.581, 3.215, 9.876], [5.453, 4.302, 1.274], [6.381, 2.165, 4.354], [0.325, 9.564, 5.786], [5.974, 1.565, 1.914], [8.247, 9.621, 3.852], [0.615, 7.358, 7.646], [1.749, 3.871, 7.36], [4.489, 3.274, 6.967], [6.673, 6.297, 10.843], [0.973, 1.987, 4.714], [3.706, 6.472, 1.772], [1.286, 9.661, 8.847], [2.298, 7.063, 5.384], [4.62, 4.675, 4.009], [6.717, 8.638, 9.413], [3.19, 2.393, 9.485], [6.129, 10.643, 4.968], [7.842, 5.776, 8.15], [1.147, 1.418, 7.518], [10.268, 4.864, 7.134], [10.277, 8.056, 2.66], [1.24, 7.097, 0.006], [8.283, 3.244, 0.982], [0.617, 10.459, 3.422], [2.978, 4.756, 10.476], [9.162, 5.746, 10.806], [10.575, 6.707, 5.296], [6.548, 6.776, 2.536], [0.761, 2.092, 1.9], [1.04, 5.881, 2.99], [5.271, 4.838, 9.115], [5.421, 5.831, 6.432], [7.177, 4.281, 3.317], [8.689, 8.114, 7.176], [2.903, 6.141, 7.775]], "Zr": [[8.344, 1.068, 7.783], [7.455, 9.193, 5.747], [2.49, 2.371, 5.974], [8.144, 7.175, 9.677], [4.725, 3.018, 2.81], [4.728, 5.827, 0.14], [3.439, 4.147, 8.566], [0.655, 8.228, 4.169], [2.069, 7.728, 9.004], [10.626, 6.234, 1.294], [10.741, 3.062, 7.994], [6.401, 4.466, 7.485], [10.449, 0.495, 4.897], [2.64, 8.115, 1.179], [9.906, 2.511, 0.329]]}}, "run_times": ["melt and quench on the learned potential PET-MAD-S 1.6, 6 runs (99 to 102 atoms): 3,356 to 9,513 s each on 4 vCPUs (AMD EPYC, Intel Xeon).", "r²SCAN+rVV10 relaxation in VASP, 6 runs (99 to 102 atoms): 248 to 521 s each on 16 vCPUs (AMD EPYC, Intel Xeon).", "r²SCAN response to a field in VASP, 4 runs (99 to 102 atoms): 916 to 1,454 s each on 16 vCPUs (Intel Xeon).", "r²SCAN+rVV10 force constants in VASP, 4 runs (99 to 102 atoms): 518 to 755 s each on 16 vCPUs (AMD EPYC, Intel Xeon).", "r²SCAN+rVV10 elastic constants in VASP, 6 runs (99 to 102 atoms): 840 to 8,031 s each on 16 vCPUs (AMD EPYC, Intel Xeon).", "HSE06 levels in VASP, 4 runs (99 to 102 atoms): 173 to 341 s each on 16 vCPUs (AMD EPYC, Intel Xeon).", "r²SCAN optical spectrum in VASP, 4 runs (99 to 102 atoms): 589 to 1,135 s each on 16 vCPUs (AMD EPYC, Intel Xeon)."]}